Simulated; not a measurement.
{"formula": "Cu2MgO4", "space_group": "I4_1/a", "property": "elastic stiffness", "method": {"name": "r²SCAN, from the stresses under strains of about 1% with the atoms relaxed, at 0 K", "program": "dft", "known_error": "In our tests of r²SCAN on semiconductors and insulators without moments, the bulk modulus was typically 6% from the measured one (167 crystals), and the shear modulus 4%, mostly too high (57)."}, "notes": ["The constants are the independent ones, in Voigt's notation, with x along a and y in the plane of a and b.", "The first three moduli are a polycrystal's, as Hill's means of Reuss's and Voigt's bounds, and they give the sound speeds and the Debye temperature. The hydrostatic bulk modulus is a single crystal's, in the limit of zero pressure. The minimum conductivity is Cahill's estimate of what vibrations alone would carry in the same solid fully disordered, at high temperature, and isn't the crystal's.", "An elastically stable crystal can still have unstable vibrations.", "The remaining notes are on the crystal's structure and ground state.", "In our tests on oxides and fluorides of Cu or Ag that is beyond divalent, the gap in r²SCAN was typically 45 to 65% narrower than HSE06's, which may itself be too wide."], "values": {"bulk_modulus_GPa": 145, "shear_modulus_GPa": 71.0, "young_modulus_GPa": 183, "poisson_ratio": 0.29, "elastically_stable": true, "elastic_constants_GPa": {"C11": 248, "C12": 74.6, "C13": 92.4, "C33": 294, "C44": 71.0, "C66": 51.3, "C16": 20.0}, "density_g_per_cm3": 5.33, "hydrostatic_bulk_modulus_GPa": 144, "bulk_modulus_bounds_GPa": [144, 145], "shear_modulus_bounds_GPa": [68.0, 74.0], "universal_anisotropy_index": 0.45, "bulk_over_shear_modulus": 2.04, "young_moduli_along_x_y_z_GPa": [197, 197, 241], "linear_compressibilities_along_x_y_z_per_TPa": [2.59, 2.59, 1.77], "longitudinal_sound_speed_km_per_s": 6.7, "transverse_sound_speed_km_per_s": 3.65, "mean_sound_speed_km_per_s": 4.07, "debye_temperature_K": 570, "minimum_lattice_thermal_conductivity_W_per_m_K": 1.7}, "structure": {"origin_choice": 2, "cell": {"a": 5.368, "c": 9.313}, "sites": [["Cu", "8c", 0, 0, 0], ["Mg", "4b", 0, 0.25, 0.625], ["O", "16f", 0.1569, 0.0468, 0.8272]], "relaxed_in": "r²SCAN", "starting_structure": "a calculated one from the Alexandria database"}, "ground_state": {"method": "r²SCAN", "program": "dft", "energy_above_hull_meV_per_atom": 12, "magnetic_order": "none"}, "run_times": {"this_property": ["r²SCAN relaxation in a fixed cell for the elastic constants, 5 runs (14 atoms, 432 k-points): from 9 s (1 step) to 37 s (4 steps) on 16 vCPUs (AMD EPYC), summing to 2.2 min."]}}